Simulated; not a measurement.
{"formula": "CaS", "space_group": "P6_3/mmc", "property": "elastic stiffness", "method": {"name": "r²SCAN, from the stresses under strains of about 1% with the atoms relaxed, at 0 K", "program": "dft", "known_error": "In our tests of r²SCAN on semiconductors and insulators without moments, the bulk modulus was typically 6% from the measured one (167 crystals), and the shear modulus 4%, mostly too high (57)."}, "notes": ["The constants are the independent ones, in Voigt's notation, with x along a and y in the plane of a and b.", "The first three moduli are a polycrystal's, as Hill's means of Reuss's and Voigt's bounds, and they give the sound speeds and the Debye temperature. The hydrostatic bulk modulus is a single crystal's, in the limit of zero pressure. The minimum conductivity is Cahill's estimate of what vibrations alone would carry in the same solid fully disordered, at high temperature, and isn't the crystal's.", "An elastically stable crystal can still have unstable vibrations.", "The remaining notes are on the crystal's structure and ground state.", "The gap in r²SCAN is typically 20 to 30% too narrow, by our tests."], "structure": {"cell": {"a": 3.959, "c": 6.896}, "sites": [["Ca", "2a", 0, 0, 0], ["S", "2c", "1/3", "2/3", 0.25]], "relaxed_in": "r²SCAN", "starting_structure": "a calculated one from the Alexandria database"}, "values": {"bulk_modulus_GPa": 60.4, "shear_modulus_GPa": 40.0, "young_modulus_GPa": 98.3, "poisson_ratio": 0.23, "elastically_stable": true, "elastic_constants_GPa": {"C11": 110, "C12": 39.6, "C13": 24.8, "C33": 146, "C44": 37.7}, "density_g_per_cm3": 2.56, "hydrostatic_bulk_modulus_GPa": 60.3, "bulk_modulus_bounds_GPa": [60.3, 60.5], "shear_modulus_bounds_GPa": [39.3, 40.6], "universal_anisotropy_index": 0.17, "bulk_over_shear_modulus": 1.51, "young_moduli_along_x_y_z_GPa": [94.4, 94.4, 137], "linear_compressibilities_along_x_y_z_per_TPa": [5.86, 5.86, 4.87], "longitudinal_sound_speed_km_per_s": 6.67, "transverse_sound_speed_km_per_s": 3.95, "mean_sound_speed_km_per_s": 4.38, "debye_temperature_K": 456, "minimum_lattice_thermal_conductivity_W_per_m_K": 0.99}, "measured": ["Measured on CaS (Fm-3m): bulk modulus 64 GPa.", "Measured on CaS (Fm-3m): bulk modulus 56.7 GPa (298 K, isothermal).", "Measured on CaS (oldhamite, Fm-3m): bulk modulus 56.7 GPa (isothermal, high-pressure XRD).", "Measured on CaS (cubic, Fm-3m): density 2.59 g/cm³ (298 K).", "Measured on CaS (oldhamite, cubic, Fm-3m): density 2.58 g/cm³."], "ground_state": {"method": "r²SCAN", "program": "dft", "energy_above_hull_meV_per_atom": 96, "magnetic_order": "none"}, "notes_on_the_results": {"notes": ["The remaining notes are on the crystal's structure and ground state.", "The crystal lies 96 meV per atom above another structure of this formula, a measured one (COD 9008606) in space group Fm-3m."]}, "run_times": {"this_property": ["r²SCAN relaxation in a fixed cell for the elastic constants, 4 runs (4 atoms, 320 k-points): from 5 s (1 step) to 16 s (3 steps) on 4 vCPUs (Intel Xeon), summing to 42 s."]}}